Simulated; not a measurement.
{"formula": "LaCoGe2", "space_group": "Cmmm", "property": "magnetic ground state among collinear orders", "method": {"name": "r²SCAN", "program": "dft", "known_error": "On metals of V to Ni other than oxides and halides in our tests, it told rightly whether a magnet has a net moment or is an antiferromagnet in 82 of 96, made strong magnets' net moments 14% too large on average, and gave moments to 13 of 22 that have no magnetic order. Its competing phases and elements may have used any of our builds. Put on one zero, their energies agreed within 0.13 meV per atom in nine of ten, but about one magnetic run in fifty ended in another state."}, "notes": ["The moments are spins alone, and a site's is that within a sphere whose radius is about 0.4 of its atom's shortest bond.", "r²SCAN puts the magnetic metals Cr, Fe and Co too low in energy beside many of their compounds, so one that has been made can seem unstable, most of all where that element is among its competing phases.", "Plain r²SCAN's moments in the antiferromagnetic metals that we tested were about right where the measured ones are large, but 1 to 2 μB too high where those are about 2 μB or less. Plain r²SCAN also gives moments, small or large, to many metals that have no magnetic order."], "caution": "Some of these results are doubtful; see the notes after them.", "values": {"magnetic_order": "antiferromagnetic", "kind_of_order_is_decided_in_this_method": true, "net_moment_μB_per_formula_unit": 0.0, "site_moments_μB": {"Co": [1.02, -1.02]}, "list_of_orders": [{"order": "the ground state's order (spins opposed in all of the Co–Co pairs at 2.40 Å, all at 4.19 Å and all at 4.27 Å)", "energy_meV_per_magnetic_atom": -24}, {"order": "spins opposed in none of the Co–Co pairs at 2.40 Å, all at 4.19 Å and all at 4.27 Å", "energy_meV_per_magnetic_atom": -17.4}, {"order": "spins opposed in none of the Co–Co pairs at 2.40 Å, none at 4.19 Å and all at 4.27 Å (0.6 μB on Co)", "energy_meV_per_magnetic_atom": -3.4}, {"order": "spins opposed in none of the Co–Co pairs at 2.40 Å, all at 4.19 Å and none at 4.27 Å (0.5 μB on Co)", "energy_meV_per_magnetic_atom": -2.8}, {"order": "no moments", "energy_meV_per_magnetic_atom": 0}]}, "structure": {"cell": {"a": 4.202, "b": 17.208, "c": 4.297}, "sites": [["La", "4i", 0, 0.3574, 0], ["Co", "4j", 0, 0.0712, 0.5], ["Ge", "2a", 0, 0, 0], ["Ge", "2c", 0.5, 0, 0.5], ["Ge", "4j", 0, 0.2077, 0.5]], "relaxed_in": "r²SCAN", "starting_structure": "a calculated one from the Alexandria database"}, "ground_state": {"method": "r²SCAN", "program": "dft", "energy_above_hull_meV_per_atom": 25}, "notes_on_the_results": {"notes": ["By their coarse meshes of k-points, the list's energies can be several meV off.", "The crystal lies 25 meV per atom above another structure of this formula, one from the Materials Project in space group Cmcm.", "Spins are opposed in all of the Co–Co pairs at 2.45 Å.", "This is the lowest state found from 15 collinear starts. The list's distances and energies, per Co, are from rougher runs with fewer k-points, on the structure relaxed from parallel spins. With the two compared states relaxed and with the full k-points, this state lies 30 meV per Co below the state without moments. The list leaves out further states, from −2.4 up."]}}